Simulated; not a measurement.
{"formula": "La2Ni3AuAs4", "space_group": "P-4m2", "property": "relaxed structure and formation energy", "method": {"name": "r²SCAN", "program": "dft", "known_error": "On compounds other than oxides and halides in our tests, it missed measured formation enthalpies by 0.06 eV per atom and volumes by 1.6% on average. Its competing phases and elements may have used any of our builds. Put on one zero, their energies agreed within 0.13 meV per atom in nine of ten, but about one magnetic run in fifty ended in another state."}, "notes": ["A learned potential took the relaxation's first steps, and DFT finished it. No distortion of lower symmetry was looked for, except any that an order of spins or orbitals brings, so the crystal may be unstable against one.", "The values with spin–orbit coupling rest on a further run, with no atom moved. All the others leave it out.", "The hull is built from a list of measured and predicted phases of these elements, in the same method. Most of those were relaxed by a learned potential and then loosely by DFT, which in a few left the potential's cell as it was.", "In our tests the cohesive energies of 22 transition metals missed by 0.4 eV per atom on average, and a compound carries its elements' errors in proportion.", "The states at the Fermi level are averaged over about 0.1 eV.", "A label such as Ni1 counts that element's sites, in the structure's order.", "The formation energy is relative to double hcp La, ferromagnetic fcc Ni, fcc Au and black As (not its usual form).", "Our list of phases has no other structure of this formula, so none was compared."], "values": {"formation_energy_eV_per_atom": -0.854, "energy_above_hull_meV_per_atom": 43, "cohesive_energy_eV_per_atom": 4.53, "band_gap_eV": 0.0, "states_at_fermi_level_per_eV_per_atom": 0.4, "unenhanced_sommerfeld_coefficient_mJ_per_K2_per_mol_of_atoms": 0.94, "density_g_per_cm3": 8.73, "volume_Å3_per_atom": 18.09, "magnetic_order": "none", "formation_energy_with_spin_orbit_eV_per_atom": -0.858, "band_gap_with_spin_orbit_eV": 0.0, "states_at_fermi_level_with_spin_orbit_per_eV_per_atom": 0.4, "dimensions_of_bonding": 3, "is_polar": false, "nearest_neighbours_Å": {"Ni–As": 2.39, "Au–As": 2.58, "La–As": 3.19}, "neighbours": {"La": "8 As (4 at 3.19 and 4 at 3.25 Å), 7 Ni (2 at 3.28, 4 at 3.34 and 1 at 3.37 Å) and 2 Au at 3.28 Å [1 more As at 3.86 Å]", "Ni1": "4 As at 2.58 Å, 4 Au at 3.07 Å and 4 La at 3.28 Å [NiAs₄ tetrahedron, angles 107 to 114°]", "Ni2": "5 As (1 at 2.39 and 4 at 2.40 Å) and 5 La (4 at 3.34 and 1 at 3.37 Å) [distorted NiAs₅ square pyramid]", "Au": "4 As at 2.58 Å, 4 Ni at 3.07 Å and 4 La at 3.28 Å [AuAs₄ tetrahedron, angles 107 to 114°]", "As1 and As2": "4 Ni at 2.40 Å and 4 La at 3.19 Å", "As3": "3 Ni (1 at 2.39 and 2 at 2.58 Å), 2 Au at 2.58 Å and 4 La at 3.25 Å"}, "shortest_distances_of_other_pairs_Å": {"Ni–Ni": 3.69}, "lowest_mixture_of_other_formulas": [{"formula": "LaNi2As2", "space_group": "Pnma", "share_of_atoms": 0.667, "formation_energy_eV_per_atom": -0.936, "structure_is_from": "our own calculations"}, {"formula": "LaAs", "space_group": "Fm-3m", "share_of_atoms": 0.133, "formation_energy_eV_per_atom": -1.838, "structure_is_from": "the Materials Project"}, {"formula": "NiAs2", "space_group": "Pnnm", "share_of_atoms": 0.1, "formation_energy_eV_per_atom": -0.28, "structure_is_from": "the Materials Project"}, {"formula": "Au", "share_of_atoms": 0.1}], "energy_above_that_mixture_meV_per_atom": 43}, "structure": {"cell": {"a": 4.335, "c": 9.622}, "sites": [["La", "2g", 0, 0.5, 0.2562], ["Ni", "1a", 0, 0, 0], ["Ni", "2g", 0, 0.5, 0.6069], ["Au", "1b", 0.5, 0.5, 0], ["As", "1c", 0.5, 0.5, 0.5], ["As", "1d", 0, 0, 0.5], ["As", "2g", 0, 0.5, 0.855]], "relaxed_in": "r²SCAN", "before_relaxation": {"source": "a calculated one from the Alexandria database", "space_group": "P-4m2", "cell": {"a": 4.346, "c": 9.745}, "sites": [["La", "2g", 0, 0.5, 0.257], ["Ni", "1a", 0, 0, 0], ["Ni", "2g", 0, 0.5, 0.6095], ["Au", "1b", 0.5, 0.5, 0], ["As", "1c", 0.5, 0.5, 0.5], ["As", "1d", 0, 0, 0.5], ["As", "2g", 0, 0.5, 0.8542]]}}, "notes_on_the_results": {"notes": ["Through its 8 As, La shares faces with 4 La and 5 Ni, edges with 4 La, 2 Ni and 2 Au, and corners with 4 La, 8 Ni and 4 Au. Through its 4 As, Ni1 shares edges with 4 La and 4 Au, and corners with 8 La and 8 Ni (Ni–As–Ni 114 to 123°). Through its 5 As, Ni2 shares faces with 5 La, edges with 4 Ni, and corners with 4 La, 6 Ni (Ni–As–Ni 123 to 129°) and 2 Au. Through its 4 As, Au shares edges with 4 La and 4 Ni, and corners with 8 La, 4 Ni and 4 Au (Au–As–Au 114°).", "No lower state came from starting with parallel or opposed spins."]}, "run_times": {"relaxation_and_ground_state": ["The learned potential PET-OMat, first guess at the structure, which DFT may not use (10 atoms): 13 s on 4 vCPUs (AMD EPYC).", "r²SCAN single point, 9 runs (10 atoms): from 13 s (192 k-points, light settings) to 49 s (192 k-points, spin-polarised, light settings) on 4 vCPUs (AMD EPYC), summing to 4.1 min.", "r²SCAN single point, 3 runs (20 atoms, spin-polarised, light settings): from 22 s (98 k-points) to 32 s (96 k-points) on 16 vCPUs (AMD EPYC), summing to 81 s.", "r²SCAN relaxation (10 atoms, 216 k-points, 6 steps): 37 s on 4 vCPUs (AMD EPYC).", "r²SCAN single point with band energies (10 atoms, 256 k-points, bands at 126 k-points): 14 s on 16 vCPUs (AMD EPYC).", "r²SCAN single point with density of states (10 atoms, 147 k-points, 1,176-point k-mesh for the density of states): 31 s on 4 vCPUs (AMD EPYC).", "r²SCAN+SOC single point with density of states (10 atoms, 147 k-points, 1,176-point k-mesh for the density of states): 42 s on 16 vCPUs (AMD EPYC).", "Together these used 58 vCPU-minutes."]}}